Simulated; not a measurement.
{"formula": "NbSe4", "space_group": "P4/mcc", "property": "orbital make-up of the electronic states", "method": {"name": "r²SCAN, with Löwdin's projections of the states", "program": "our DFT code", "known_error": "In our tests on 61 crystals, our DFT code and VASP agreed within 0.05 eV on a centre and 1 point on a share nine times in ten, but another choice of orbitals often changes a share by 10 to 60% of itself, and typically moves a centre by 0.1 eV, or by 0.3 for an early metal's d and 0.7 for a metal's p."}, "notes": ["Our DFT code projects the states on free atoms' orbitals, made orthogonal by Löwdin's method, and our own script averages over energy, so counts and shares are approximate.", "A shell's centre is the mean energy of the middle 80% of its filled states, over all its element's atoms, and its marks are the means around their 10% and 90% points. Its count includes its share of the bonds, so a formally empty shell has one too.", "Energies are from the Fermi level, and states are counted down to −17 eV. A shell may have gaps between its marks, so its centre is a mean and needn't be a level. Weight in a distant band can pull a mark far out, and the centre too.", "Densities of states are of both spins, and are converged to about 5%, except beside narrow peaks and in dips. Those at the Fermi level are averaged over about 0.1 eV, so beside a steep edge they take in its tail.", "The rest of the states lies in shells that aren't named, such as most elements' outer s, or in no orbital, as between the atoms. Most metals' empty p shells aren't projected on, so their neighbours' counts and shares take in part of that weight.", "These states are calculated without spin–orbit coupling, which would split Se 4p."], "caution": "The crystal's structure or ground state is in some doubt; see the notes after the results.", "structure": {"cell": {"a": 5.951, "c": 6.445}, "sites": [["Nb", "2a", 0, 0, 0.25], ["Se", "8m", 0.1344, 0.3367, 0]], "relaxed_in": "r²SCAN", "starting_structure": "a calculated one from the Materials Project"}, "values": {"filled_shells": {"Nb 4d": {"electrons_per_atom": 4.1, "centre_eV": -3.43, "lower_mark_eV": null, "upper_mark_eV": -1.0}, "Se 4p": {"electrons_per_atom": 4.2, "centre_eV": -3.71, "lower_mark_eV": -6.6, "upper_mark_eV": -1.5}}, "states_at_the_fermi_level_per_eV_per_atom": 0.23, "mean_states_per_eV_per_atom_in_ranges_from_the_fermi_level": {"−1.5 to 0 eV": 0.28, "−0.3 to 0 eV": 0.22, "0 to 0.3 eV": 0.28, "0 to 1.5 eV": 0.38}, "shares_at_the_fermi_level_percent": {"Se 4p": 52, "Nb 4d": 42, "the rest": 7}, "states_at_the_fermi_level_per_eV_per_atom_of_its_element": {"Nb 4d": 0.48, "Se 4p": 0.15}}, "ground_state": {"method": "r²SCAN", "program": "our DFT code", "energy_above_hull_meV_per_atom": 49, "magnetic_order": "none"}, "notes_on_the_results": {"notes": ["Part of Nb 4d lies far down, among the s bands, which pull its lower mark down to −9.4 eV, so that isn't given as a value.", "Within 1.5 eV of the Fermi level the density of states, per eV and atom and averaged over about 0.1 eV, is highest (0.58) at +1.15 eV. Within 1.5 eV of the Fermi level it is lowest (0.22) at −0.20 eV.", "The remaining notes are on the crystal's structure and ground state.", "Another structure of this formula, one from the Materials Project in space group P4/ncc, lies 10 meV per atom below the crystal."]}, "run_times": {"this_property": ["Our DFT code, r²SCAN single point with density of states (10 atoms, 6×6×6 k-mesh, 1,210-point k-mesh for the density of states): 17 s on 16 vCPUs (AMD EPYC)."]}}